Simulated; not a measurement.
{"formula": "Sr5Fe5O14", "space_group": "Pmmm", "property": "orbital make-up of the electronic states", "method": {"name": "r²SCAN+U (U = 2.5 eV on Fe), with Löwdin's projections of the states", "program": "our DFT code", "known_error": "In our tests on eleven compounds of Cr to Ni, VASP's U, which acts on other orbitals than our DFT code's, gave the d states 1 to 9 points more of the valence edge, in one made the lowest empty state another band's, and moved the d states' centre up by up to 0.4 eV and the anion's p down by up to 0.6 in the five where those were compared, while another choice of orbitals often changes a share by 10 to 60% of itself."}, "notes": ["Our DFT code projects the states on free atoms' orbitals, made orthogonal by Löwdin's method, and our own script averages over energy, so counts and shares are approximate.", "A shell's centre is the mean energy of the middle 80% of its filled states, over all its element's atoms, and its marks are the means around their 10% and 90% points. Its count includes its share of the bonds, so a formally empty shell has one too.", "What a shell has below the lowest energy that is counted, as in the 2s bands of N, O and F, is left out, so its count can be short.", "Energies are from the Fermi level, and states are counted down to −12 eV. A shell may have gaps between its marks, so its centre is a mean and needn't be a level. Weight in a distant band can pull a mark far out, and the centre too.", "The U lowers the filled states of the shell that it acts on and raises the empty ones, so these figures depend on its size.", "Densities of states are of both spins, and are converged to about 5%, except beside narrow peaks and in dips. Those at the Fermi level are averaged over about 0.1 eV, so beside a steep edge they take in its tail.", "The rest of the states lies in shells that aren't named, such as most elements' outer s, or in no orbital, as between the atoms. Most metals' empty p shells aren't projected on, so their neighbours' counts and shares take in part of that weight.", "The empty d shell of Sr is projected on for the shares, and not for the counts.", "The d shell of Sr is wide enough to take in part of the neighbours' states, so its weight at the Fermi level can be too high.", "The remaining notes are on the crystal's structure and ground state.", "r²SCAN+U can choose the wrong magnetic order, or give one to a crystal that really has none."], "caution": "The crystal's structure or ground state is in some doubt; see the notes after the results.", "structure": {"cell": {"a": 3.816, "b": 7.755, "c": 19.467}, "sites": [["Sr", "2m", 0, 0.2344, 0], ["Sr", "4u", 0, 0.2447, 0.2008], ["Sr", "4u", 0, 0.2566, 0.3979], ["Fe", "1d", 0.5, 0, 0.5], ["Fe", "1h", 0.5, 0.5, 0.5], ["Fe", "2s", 0.5, 0, 0.1003], ["Fe", "2s", 0.5, 0, 0.3008], ["Fe", "2t", 0.5, 0.5, 0.104], ["Fe", "2t", 0.5, 0.5, 0.2996], ["O", "1b", 0.5, 0, 0], ["O", "1g", 0, 0.5, 0.5], ["O", "2p", 0.5, 0.2372, 0.5], ["O", "2q", 0, 0, 0.0998], ["O", "2q", 0, 0, 0.3014], ["O", "2r", 0, 0.5, 0.0832], ["O", "2r", 0, 0.5, 0.3007], ["O", "2s", 0.5, 0, 0.198], ["O", "2s", 0.5, 0, 0.4055], ["O", "2t", 0.5, 0.5, 0.1999], ["O", "2t", 0.5, 0.5, 0.4018], ["O", "4v", 0.5, 0.2507, 0.3003], ["O", "4v", 0.5, 0.2592, 0.0939]], "relaxed_in": "r²SCAN+U (U = 2.5 eV on Fe)", "starting_structure": "a calculated one from the Materials Project"}, "values": {"filled_shells": {"Fe 3d": {"electrons_per_atom": 5.7, "centre_eV": -5.77, "lower_mark_eV": -7.3, "upper_mark_eV": -2.0}, "O 2p": {"electrons_per_atom": 5.2, "centre_eV": -2.68, "lower_mark_eV": -5.6, "upper_mark_eV": -1.0}}, "states_at_the_fermi_level_per_eV_per_atom": 0.072, "mean_states_per_eV_per_atom_in_ranges_from_the_fermi_level": {"−1.5 to 0 eV": 0.58, "−0.3 to 0 eV": 0.15, "0 to 0.3 eV": 0.075, "0 to 1.5 eV": 0.087}, "shares_at_the_fermi_level_percent": {"O 2p": 69, "Fe 3d": 25, "Sr 4d": 1, "the rest": 6}, "states_at_the_fermi_level_per_eV_per_atom_of_its_element": {"Sr 4d": 0.002, "Fe 3d": 0.085, "O 2p": 0.085}}, "ground_state": {"method": "r²SCAN+U", "program": "our DFT code", "energy_above_hull_meV_per_atom": 20, "magnetic_order": "ferrimagnetic"}, "notes_on_the_results": {"notes": ["Within 1.5 eV of the Fermi level the density of states, per eV and atom and averaged over about 0.1 eV, is highest (1.09) at −1.35 eV. It stays above half of that from −2.78 to −0.78 eV, which reaches beyond those 1.5 eV. Within 1.5 eV of the Fermi level it is lowest (0.066) at +0.90 eV.", "The remaining notes are on the crystal's structure and ground state.", "The electrons with a U may settle in several states, and this is the lowest that a search found in this cell.", "The crystal comes out as a metal with its U, which suits insulators: a U favours moments, and an order of charges or orbitals that would open a gap can be missed."]}, "run_times": {"this_property": ["Our DFT code, r²SCAN+U single point with density of states, 2 runs (48 atoms, 135 k-points, 612-point k-mesh for the density of states, spin-polarised): 7.0 to 8.2 min each on 16 vCPUs (AMD EPYC).", "Of these, the runs added for the analysis of the shells (methods run: r²SCAN+U) used 1.9 vCPU-hours.", "Of these, the runs added for the analysis of the Fermi level (methods run: r²SCAN+U) used 2.2 vCPU-hours.", "A calculation may also rest on runs that weren't added for it."]}}